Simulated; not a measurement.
{"formula": "IrPd2Sn4", "space_group": "R-3m", "property": "Mössbauer parameters", "of": {"nucleus": "193Ir"}, "method": {"name": "r²SCAN", "program": "dft", "known_error": "These runs use's own PAW data, which differ from the ground state's."}, "notes": ["Spin–orbit coupling is left out, which can move the gradients at and beside Ir and Sn. In our tests it moved some heavy elements' by next to nothing, and Bi's in Bi₂Se₃ by over half."], "structure": {"cell": {"a": 4.214, "c": 28.644}, "sites": [["Ir", "3a", 0, 0, 0], ["Pd", "6c", 0, 0, 0.0966], ["Sn", "6c", 0, 0, 0.1986], ["Sn", "6c", 0, 0, 0.3759]], "relaxed_in": "r²SCAN", "starting_structure": "a calculated one from the Alexandria database"}, "values": {"sites": {"Ir": {"isomer_shift_mm_per_s": -0.18, "quadrupole_splitting_mm_per_s": -2.91, "Vzz_1e21_V_per_m2": -18.9, "asymmetry": 0, "Vzz_axis": "along c (towards a neighbouring Pd)"}}}, "ground_state": {"method": "r²SCAN", "program": "dft", "energy_above_hull_meV_per_atom": 70, "magnetic_order": "none"}, "notes_on_the_results": {"notes": ["The parameters are for atoms at rest. Velocities are for the γ ray of 73 keV. The splitting has the sign of eQVzz, for the ground level's tabulated quadrupole moment Q of +751 mb (Stone, IAEA, INDC(NDS)-0833, 2021).", "By Löwdin's projections in the DFT code, Ir's d orbitals hold 8.25 electrons, and dxy + dx²−y² − (dxz + dyz)/2 − dz² is +0.04, with z along the axis of Vzz. These counts move charge from anions to cations, so they compare only between sites with like neighbours, and to about 0.03 electron. A positive imbalance makes Vzz more positive, but uneven p orbitals, which aren't counted, often outweigh it.", "The isomer shift is against Ir metal, from the density at the nucleus by a straight line that is fitted to the measured shifts of 7 sites. So few sites make the known error itself unsure, and five of them are complex ions, which we calculated in salts of our own choice."]}, "run_times": {"this_property": ["r²SCAN single point with electric field gradients (7 atoms, 3,267 k-points): 1.7 min on 4 vCPUs (Intel Xeon).", "r²SCAN single point with electric field gradients on a coarser k-mesh as a check (7 atoms, 1,350 k-points): 46 s on 4 vCPUs (Intel Xeon).", "r²SCAN single point (7 atoms, 722 k-points): 20 s on 4 vCPUs (AMD EPYC).", "Together these used 11 vCPU-minutes."]}}